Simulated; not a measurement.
{"formula": "Cr2C", "space_group": "P-3m1", "property": "Bader charges", "method": {"name": "r²SCAN, with Bader's analysis of the density", "program": "our DFT code", "known_error": "In our tests on over 100 crystals, our DFT code's and VASP's mean charges of an element differed by 0.01 e in the median, and by about 0.3 e at most, in perchlorates, where our DFT code's match a calculation with all the electrons."}, "notes": ["A Bader charge is not an oxidation state: in a salt it's usually smaller, and in an alloy it also counts how the atoms share the space.", "Our own script averages the atoms' charges, and gives any maximum of the density on a bond between two like atoms of a non-metal or metalloid to those atoms.", "Electrons between the atoms, as in an electride, count as an atom's unless the density has a maximum there.", "The remaining notes are on the crystal's structure and ground state.", "r²SCAN puts the magnetic metals Cr, Fe and Co too low in energy beside many of their compounds, so one that has been made can seem unstable, most of all where that element is among its competing phases.", "r²SCAN can give a metal moments that are too large, or that the real one lacks, and can choose the wrong order."], "caution": "The crystal's structure or ground state is in some doubt; see the notes after the results.", "structure": {"cell": {"a": 2.838, "c": 4.346}, "sites": [["Cr", "2d", "1/3", "2/3", 0.2531], ["C", "1a", 0, 0, 0]], "relaxed_in": "r²SCAN", "starting_structure": "a calculated one from the Materials Project"}, "values": {"mean_charges_e": {"Cr": 0.76, "C": -1.53}, "mean_basin_volumes_Å3": {"Cr": 10.5, "C": 9.4}}, "ground_state": {"method": "r²SCAN", "program": "our DFT code", "energy_above_hull_meV_per_atom": 82, "magnetic_order": "antiferromagnetic"}, "notes_on_the_results": {"notes": ["The remaining notes are on the crystal's structure and ground state.", "Another structure of this formula, one built by analogy with a form of V₂C, in space group Pbcn, lies 76 meV per atom below the crystal.", "In its magnetic order, a distortion strains the crystal by up to 2.1% and shifts atoms by up to 0.02 Å, which is averaged out in the structure that is given."]}, "run_times": {"this_property": ["Our DFT code, r²SCAN single point with Bader charges (6 atoms, 1,344 k-points, spin-polarised): 22 s on 16 vCPUs (AMD EPYC)."]}}